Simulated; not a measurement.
{"subject": "Segregation of S in place of Rh to the Σ3 (112)[1-10] symmetric tilt boundary of RhAl (CsCl type)", "series": ["Guests in place of Rh at the Σ3 (112)[1-10] symmetric tilt boundary of RhAl (CsCl type), in which the guest changes", "S in place of Rh at the grain boundaries of RhAl (CsCl type), in which the boundary changes"], "method": "Plane-wave PAW r²SCAN, at a cutoff of 450 eV, with no spin–orbit coupling, zero-point energy or entropy. The periodic cell has 192 sites and one guest for every 0.87 nm² of the boundary, 9.9 Å from its images. Its size is fixed, and its second boundary, whose atoms are held, is 14.8 Å away. The learned potential PET-MAD proposed forms at the boundary from 30 starts. r²SCAN relaxed 7 of those forms, mostly the likeliest to be lowest. The perfect crystal, in a cell of 128 sites, was searched likewise. Throughout, the perfect crystal included, the guest replaces one Rh atom. It may prefer another sort of site, which isn't compared here. A guest beside a vacancy wasn't tried, and a large one may lie lower there. Relaxations ran to 0.015 eV/Å, looser than the program's default, on 4 k-points with a Gaussian smearing of 0.25 eV. Each energy is a single point on 22 k-points, at a smearing of 0.15 eV, with a search for lower electronic states, extrapolated to no smearing. In those the program solves a few k-points and interpolates to the rest, which isn't its default, and the search's trials take a coarser mesh. The other cells' meshes are about as dense. The other methods are such single points on r²SCAN's lowest structures, scaled to their own volume of RhAl: PBEsol (360 eV, lengths × 0.9977) and RPBE (360 eV, lengths × 1.0142). Neighbours are an element's atoms up to 1.25 times as far as its nearest. A segregation energy is a form's energy less that of the guest's lowest form in the perfect crystal, so a negative one means that the boundary binds it. The perfect crystal's lowest form was also relaxed in r²SCAN in a cell of 432 sites. That changes its lowest energy by -0.16 eV in r²SCAN, and the segregation energies count from there. PBEsol and RPBE take r²SCAN's change. Whether the guest would dissolve or precipitate isn't tested.", "known_errors": "In our tests on 6 cases in conducting compounds, twice the area moved the lowest segregation energy by 0.03 eV on average (3% of the mean size, and at most 0.05 eV), and the change in the work of separation by 0.02 eV on average (2% of the mean size, and at most 0.03 eV). Harder searches on other potentials found a form over 0.05 eV lower, in the bulk or at the boundary, in 1 of 20 random cases, and on the faces in 1 of 20. The wider cells were of NiAl, RuAl and TiN, the searches were in those, ZrN and TaN, and neither had a silicide or an antisite. ", "lab_check": "Too few measurements could be compared to pass or fail our segregation energies in conducting compounds. Against the only one, a loosely measured free energy in NiAl, r²SCAN bound the guest too strongly, by 438% of the measured size.", "clean_boundary": {"method": "r²SCAN", "crystal": "CsCl type", "sigma": 3, "disorientation_deg": 60.0, "energy_J_m2": 0.646, "excess_volume_A": 0.18, "work_of_separation_J_m2": 3.93, "roomiest_hole_radius_A": 1.9, "roomiest_hole_radius_in_the_bulk_A": 1.67, "repeat_in_coincidence_cells": 1, "found_by": "A search of 1,212 trials on interatomic potentials, ranked by the learned PET-MAD, varied the grains' slide, the boundary's number of atoms and its repeat, at the crystal's composition. r²SCAN relaxed the lowest candidates, and this is the lowest of those that ended soundly, or the simplest that ties with it."}, "in_the_perfect_crystal": [{"form": "in place of Rh", "r²SCAN": {"site_without_the_guest": {"neighbours": "8 Al at a mean 2.58 Å and 6 Rh at a mean 2.98 Å", "Voronoi_volume_A3": 13.2}, "guest_off_that_site_A": 0.44, "guest_to_neighbours_A": {"Al": [2.41, 2.41, 2.43, 2.44, 2.81, 2.81, 2.83, 2.84], "Rh": [2.55, 3.05, 3.07, 3.08, 3.11]}, "guest_Voronoi_volume_A3": 13.4, "largest_move_of_the_host_A": 0.08, "guest_Bader_charge_e": -1.59}}], "at_the_boundary": [{"form": "in place of Rh, 1.4 Å from the plane", "such_places_per_nm2": 9.2, "r²SCAN": {"site_without_the_guest": {"neighbours": "7 Al at a mean 2.58 Å and 6 Rh at a mean 2.95 Å", "Voronoi_volume_A3": 13.7}, "guest_off_that_site_A": 0.56, "guest_to_neighbours_A": {"Rh": [2.31], "Al": [2.39, 2.48, 2.65, 2.67, 2.8, 2.9, 2.96]}, "guest_Voronoi_volume_A3": 14.3, "largest_move_of_the_host_A": 0.19, "guest_Bader_charge_e": -1.39, "segregation_energy_eV": -1.4}}, {"form": "in place of Rh, on the plane (the roomiest site)", "such_places_per_nm2": 4.6, "r²SCAN": {"site_without_the_guest": {"neighbours": "8 Al at a mean 2.62 Å and 6 Rh at a mean 3.04 Å", "Voronoi_volume_A3": 14.0}, "guest_off_that_site_A": 0.95, "guest_to_neighbours_A": {"Rh": [2.34, 2.34], "Al": [2.35, 2.35, 2.49, 2.73, 2.73]}, "guest_Voronoi_volume_A3": 14.3, "largest_move_of_the_host_A": 0.18, "guest_Bader_charge_e": -1.47, "segregation_energy_eV": -0.92}}, {"form": "in place of Rh, 1.6 Å from the plane (the tightest site)", "such_places_per_nm2": 9.2, "r²SCAN": {"site_without_the_guest": {"neighbours": "8 Al at a mean 2.58 Å and 6 Rh at a mean 2.98 Å", "Voronoi_volume_A3": 13.3}, "guest_off_that_site_A": 0.89, "guest_to_neighbours_A": {"Al": [2.2, 2.41, 2.47, 2.71], "Rh": [2.5, 2.66, 2.75]}, "guest_Voronoi_volume_A3": 13.9, "largest_move_of_the_host_A": 0.4, "guest_Bader_charge_e": -1.53, "segregation_energy_eV": -0.61}}], "lowest_form": {"segregation_energy_eV": {"r²SCAN": -1.4, "PBEsol": -1.27, "RPBE": -1.2}, "agreement": "The methods agree on the sign. In r²SCAN, PBEsol and RPBE the boundary binds the guest. They span 0.20 eV, or 14% of the largest."}, "cohesion": {"method": "The cell is parted at the weakest cut that was found for the clean boundary (others may be as weak) by 13 Å of vacuum, with a dipole correction, and relaxed. The change in the work of separation is the guest's energy on the faces less that in its lowest form at the boundary (Rice and Wang's measure), so a positive one strengthens it and a negative one embrittles it. This is ideal brittle parting, with no plasticity, and it matters only as far as the guest gathers there. r²SCAN relaxed 3 of the potential's forms on the faces.", "lab_check": "Too few measurements could be compared to pass or fail our changes to cohesion in conducting compounds. r²SCAN had the right sign for 0 of 2 guests that mechanical tests find to strengthen NiAl's boundaries, or for 2 of 2 with the guest left where the cut finds it. No other compound was checked.", "with_the_guest_in_its_lowest_form_on_or_just_under_either_face": {"form": "0.8 Å beyond the outermost plane of a face that ends in Al and Rh, with one Rh site left empty 2.1 Å away", "r²SCAN": {"site_without_the_guest": {"neighbours": "5 Al at a mean 2.50 Å and 3 Rh at a mean 2.93 Å"}, "guest_off_that_site_A": 2.11, "guest_to_neighbours_A": {"Al": [2.27], "Rh": [2.45, 2.46]}, "largest_move_of_the_host_A": 0.19, "guest_Bader_charge_e": -1.0, "change_in_work_function_eV": 0.15, "segregation_energy_eV": -4.61}, "change_in_work_of_separation_eV_per_guest": {"r²SCAN": -3.21, "PBEsol": -2.92, "RPBE": -2.74}, "at_this_coverage": {"r²SCAN": {"J_m2": -0.59, "percent_of_the_clean_work": -15.1}}, "agreement": "The methods agree on the sign. In r²SCAN, PBEsol and RPBE it lowers the work of separation of the boundary. They span 0.47 eV, or 15% of the largest."}, "with_the_guest_left_where_that_cut_finds_it": "the same form"}, "structure": {"about": "The lowest form at the boundary, relaxed in r²SCAN, in Å, from the guest outwards. The boundary is normal to z.", "cell": [[8.425, 5.159, 0.0], [-8.425, 5.159, 0.0], [0.0, 0.0, 29.547]], "atoms": "S 0.00 0.00 0.00; Rh 0.22 0.37 2.27; Al -2.09 -0.68 0.96; Al 0.21 -2.43 -0.45; Al 2.41 -0.63 0.92; Al -1.87 1.08 -1.57; Al 0.21 2.75 -0.45; Al 0.22 -0.62 -2.82; Rh -1.92 -1.52 -1.64; Al 2.28 1.07 -1.56; Rh -1.99 1.99 0.96; Rh 2.34 -1.52 -1.64; Rh 2.37 1.99 0.95; Al 0.20 -2.34 2.26; Rh 0.21 1.97 -2.89; Al 0.21 2.89 2.24; Rh -1.89 -3.21 0.92; Rh 2.28 -3.18 0.92; Rh -4.00 0.23 -0.48; Al -1.92 1.14 3.41; Rh -1.90 -1.45 3.42; Al 2.32 1.14 3.40; Rh 0.21 -3.20 -2.87; Rh 2.30 -1.45 3.42; Rh -1.89 3.64 -1.59; Rh 4.41 0.22 -0.47; Rh -1.88 0.23 -4.04; Rh 2.31 3.64 -1.59; Rh -4.04 0.29 2.31; Rh 2.30 0.23 -4.05; Al 0.20 -0.58 4.63; Al -4.01 -2.38 -0.44; Al -4.01 -0.64 -2.83; Rh 0.21 -4.95 -0.46; Rh 4.43 0.28 2.30; Al 4.41 -2.38 -0.44; Al -1.91 -2.34 -4.04; Rh 0.20 2.00 4.68; Al -4.01 -2.33 2.27; Al 2.32 -2.34 -4.04; Al -1.89 2.82 -4.04; Rh -3.98 1.93 -2.89; Al 4.42 -0.64 -2.82; Al 0.21 4.53 -2.83; Al 0.21 1.11 -5.27; Rh 0.20 -4.89 2.30; Rh -1.91 3.71 3.45; Al 2.30 2.82 -4.04; Al 4.40 -2.31 2.26; Rh 0.21 -1.48 -5.28; Rh 2.31 3.71 3.44; Rh 4.39 1.93 -2.88; Rh 0.20 -3.15 4.69; Al -4.01 -0.58 4.65; Rh -1.90 0.28 5.87; Al -6.11 -0.61 0.91; Rh 2.30 0.28 5.87; Al -6.11 1.09 -1.58; Al 4.41 -0.58 4.65; Rh 0.20 3.71 -5.30; Rh -4.02 2.01 4.70; Al 0.20 4.58 4.65; Al -1.91 -2.29 5.87; Al 6.52 -0.62 0.91; Al 0.20 -4.05 -5.27; Al 2.30 -2.29 5.86; Al -4.00 1.10 -5.27; Rh 4.41 2.00 4.70; Al -1.90 -0.61 -6.48; Rh -4.01 -1.47 -5.27; Al 6.52 1.08 -1.58; Al -1.91 2.86 5.86; Al 2.31 -0.61 -6.47; Al 2.30 2.86 5.86; Al 4.41 1.10 -5.27; Rh -1.90 1.97 -6.48; Rh 4.42 -1.47 -5.27; Al -6.13 1.14 3.41; Rh 2.31 1.97 -6.48; Al 0.20 1.14 7.09; Rh 0.20 -1.43 7.09; Rh -6.11 0.23 -4.05; Al 6.52 1.14 3.41; Rh -1.91 -3.19 -6.48; Rh 2.31 -3.19 -6.48; Rh 6.52 0.23 -4.05; Rh 0.20 0.26 -7.69; Rh 0.20 3.72 7.09; Al 0.20 -2.32 -7.69; Al 0.20 -4.02 7.09; Al 0.20 2.84 -7.70; Al -4.01 1.14 7.09; Rh -4.01 -1.43 7.09; Al 4.41 1.14 7.09; Rh 4.41 -1.43 7.09; Rh -6.12 0.28 5.88; Al -1.91 -0.58 8.30; Al 2.30 -0.57 8.30; Rh -4.01 0.25 -7.69; Rh -1.91 2.00 8.30; Rh 6.52 0.28 5.88; Rh 2.30 2.00 8.30; Rh 4.41 0.25 -7.69; Al -6.11 -0.61 -6.48; Al -4.01 -2.32 -7.69; Rh -1.91 -3.15 8.31; Rh 0.20 -4.90 -7.70; Al 4.42 -2.32 -7.69; Rh 2.30 -3.15 8.30; Al -1.90 1.12 -8.92; Al 6.52 -0.61 -6.48; Rh -1.91 -1.45 -8.91; Al 2.31 1.12 -8.92; Rh 2.31 -1.45 -8.91; Rh 0.20 0.28 9.51; Al 0.20 -2.29 9.51; Rh -1.91 3.71 -8.91; Rh 2.31 3.71 -8.91; Al 0.20 2.87 9.51; Al 0.20 -0.58 -10.14; Rh 0.20 1.99 -10.09; Rh -4.01 0.28 9.51; Al -6.12 -0.58 8.30; Rh 4.41 0.28 9.51; Al 6.52 -0.58 8.30; Al -4.01 -2.29 9.51; Rh 0.20 -3.16 -10.09; Rh 0.20 -4.88 9.51; Al 4.41 -2.29 9.51; Al -6.12 1.12 -8.92; Al -4.01 -0.58 -10.14; Al -1.91 1.14 10.74; Rh -1.91 -1.43 10.73; Rh -4.01 1.99 -10.09; Al 2.30 1.14 10.74; Rh 2.30 -1.43 10.73; Al 4.41 -0.58 -10.14; Al 6.52 1.12 -8.92; Al 0.20 4.58 -10.14; Rh 4.41 1.99 -10.09; Rh -1.91 0.30 -11.35; Rh -1.91 3.73 10.73; Rh 2.30 0.30 -11.35; Rh 2.30 3.73 10.73; Al -1.91 -2.30 -11.38; Al 2.30 -2.30 -11.38; Al -1.91 2.86 -11.38; Al 2.30 2.86 -11.38; Al 0.20 -0.57 11.96; Rh 0.20 2.00 11.91; Rh 0.20 -3.16 11.91; Al -6.12 1.14 10.74; Rh 0.20 -1.42 -12.49; Al 0.20 1.17 -12.52; Al 6.52 1.14 10.74; Al -4.02 -0.57 11.96; Rh -4.02 2.00 11.91; Al 4.41 -0.57 11.96; Al 0.20 4.59 11.96; Rh 4.41 2.00 11.91; Rh -6.12 0.30 -11.36; Rh 0.20 3.73 -12.49; Rh 6.52 0.30 -11.36; Al 0.20 -3.98 -12.52; Rh -4.02 -1.42 -12.49; Al -4.02 1.17 -12.52; Rh -1.91 0.30 13.17; Rh 4.41 -1.42 -12.49; Al 4.41 1.17 -12.52; Rh 2.30 0.30 13.17; Al -1.91 -2.29 13.20; Al 2.30 -2.29 13.20; Al -1.91 2.87 13.21; Al 2.30 2.87 13.20; Al -1.91 -0.55 -13.86; Al 2.30 -0.55 -13.86; Rh -1.91 2.04 -13.86; Rh 2.30 2.04 -13.86; Rh -1.91 -3.12 -13.86; Rh 0.20 -1.42 14.31; Al 0.20 1.17 14.34; Rh 2.30 -3.12 -13.86; Rh -6.12 0.30 13.17; Rh 6.52 0.30 13.18; Rh 0.20 3.73 14.31; Al 0.20 -3.98 14.34; Rh -4.02 -1.42 14.31; Al -4.02 1.17 14.34; Rh 4.41 -1.42 14.31; Al 4.41 1.17 14.34; Al -6.12 -0.55 -13.86; Al 6.51 -0.55 -13.86"}, "run_times": ["relaxations with the learned potential PET-MAD, which propose the guest's sites, 3 runs (128 to 192 atoms): 86 to 242 s each on 16 vCPUs (AMD EPYC).", "r²SCAN relaxation, 12 runs (128 to 192 atoms): 104 to 724 s each on 8 vCPUs (AMD EPYC, Intel Xeon).", "r²SCAN single point, with a search for lower electronic states, in the DFT code, 4 runs (128 to 432 atoms): 32 to 130 s each on one H100.", "r²SCAN single point, with a search for lower electronic states, in the DFT code, 5 runs (128 to 192 atoms): 32 to 69 s each on one H200.", "PBEsol stresses of the perfect crystal, for its lattice, in the DFT code (2 atoms): 10 s on 16 vCPUs (AMD EPYC).", "PBEsol single point, with a search for lower electronic states, in the DFT code (128 atoms): 101 s on 16 vCPUs (AMD EPYC).", "PBEsol single point, with a search for lower electronic states, in the DFT code, 3 runs (128 to 192 atoms): 21 to 28 s each on one H100.", "RPBE stresses of the perfect crystal, for its lattice, in the DFT code (2 atoms): 8 s on 16 vCPUs (AMD EPYC).", "RPBE single point, with a search for lower electronic states, in the DFT code (128 atoms): 82 s on 16 vCPUs (AMD EPYC).", "RPBE single point, with a search for lower electronic states, in the DFT code, 4 runs (128 to 192 atoms): 17 to 36 s each on one H200.", "r²SCAN single point, with a search for lower electronic states, in the DFT code, 4 runs (128 to 192 atoms): 207 to 1,108 s each on 16 vCPUs (AMD EPYC).", "PBEsol single point, with a search for lower electronic states, in the DFT code, 2 runs (192 atoms): 21 to 29 s each on one H200.", "r²SCAN relaxation, 2 runs (192 to 432 atoms): 16 to 20 s each on one H100.", "r²SCAN relaxation, 2 runs (192 atoms): 387 to 487 s each on 16 vCPUs (AMD EPYC).", "r²SCAN relaxation, 2 runs (192 atoms): 14 to 19 s each on one H200.", "RPBE single point, with a search for lower electronic states, in the DFT code (192 atoms): 38 s on one H100."]}